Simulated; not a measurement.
{"formula": "Ca2GeSiN4", "space_group": "I-4", "property": "point defect", "of": {"defect": "Ho on Ca's site", "site": ["Ca", "2a", 0, 0, 0]}, "method": {"name": "r²SCAN supercell at one k-point, searched from several starting structures in PBEsol, corrected for its size, and set against HSE06's band edges, with the 4f electrons of Ho held in the core, as many as Ho³⁺ has", "program": "VASP 6.6.1, with our DFT code for the band edges and the permittivity, and pydefect 0.10.1 for the correction", "known_error": "This sort of defect wasn't checked systematically, but donors' levels deeper than 0.1 eV were 0.4 eV from measured ones on average, and anion vacancies' 0.6 eV; any level at which the 4f shell of Ho gains or loses an electron is missing, and so is any charge that needs one; formation energies were 0.5 eV off for Schottky and Frenkel pairs, nearly all in halides, and a like calculation of neutral oxygen vacancies was 0.8 eV off."}, "notes": ["The 4f electrons of Ho are held in the core, so any band edge, level or trapping that they would bring is left out.", "The remaining notes are on the crystal's structure and ground state.", "The gap in r²SCAN is typically 20 to 30% too narrow, by our tests."], "caution": "Some of these results are doubtful; see the notes after them.", "structure": {"cell": {"a": 5.327, "c": 7.068}, "sites": [["Ca", "2a", 0, 0, 0], ["Ca", "2c", 0, 0.5, 0.25], ["Ge", "2b", 0, 0, 0.5], ["Si", "2d", 0, 0.5, 0.75], ["N", "8g", 0.1591, 0.2599, 0.6295]], "relaxed_in": "r²SCAN", "starting_structure": "a calculated one from the Open Quantum Materials Database"}, "values": {"host_band_gap_eV": 5.01, "stable_charges": [1, -1, -3], "further_charges_may_be_stable": true, "transition_levels": [{"charges": "+1/-1", "above_valence_band_eV": 3.74, "below_conduction_band_eV": 1.27}, {"charges": "-1/-3", "above_valence_band_eV": 4.28, "below_conduction_band_eV": 0.72}], "formation_energy_with_fermi_level_at_valence_band_top_eV": {"+1": -1.43, "-1": 6.04, "-2": 10.81, "-3": 14.61}, "formation_energy_with_fermi_level_in_mid_gap_eV": 1.07, "growth_for_these_energies": {"chemical_potentials_from_elements_at_0_K_eV": {"Ho": -3.3, "Ca": -1.62}, "in_equilibrium_with": ["the phases into which the crystal would decompose, in its place", "solid CaGeN₂ from our own calculations", "solid CaGe₂ from the Materials Project", "solid HoN from the Materials Project", "solid Ca₂GeN₂ from the Materials Project"]}}, "ground_state": {"method": "r²SCAN", "program": "our DFT code", "energy_above_hull_meV_per_atom": 16, "magnetic_order": "none"}, "notes_on_the_results": {"notes": ["Charges from +1 to −3 were calculated, in a supercell of 64 atoms whose images lie 10.3 Å apart. There, at one mean-value k-point, away from Γ, VASP relaxed 18 defect structures with PBEsol, and then, with r²SCAN, the best at each charge that the defect held. A relaxation stops, often at its first step in the second functional, once it is predicted to gain under 4 meV more in the first or 8 meV in the second, and that gain is counted. One that runs out of steps may have up to 50 meV left. The size correction (after Kumagai and Oba) uses a static permittivity of 11 to 21 by axis. Of two sites it is on the one that is lowest at a charge of +1, by 0.17 eV in PBEsol. Its other charges were started only there, and on another site its levels may differ.", "Aligned by the mean electrostatic potential, HSE06's valence-band top lies 0.56 eV below r²SCAN's, and its conduction-band bottom 0.11 eV above r²SCAN's, whose gap is 4.34 eV with the supercell's settings. Unless it is said below, a deep level stays put while those edges move, so its depth changes by that edge's shift.", "The level (+1/−1) takes more than one electron at once, but there the charge 0 lies 0.01 eV higher with its electron self-trapped (and its self-interaction taken out), so near that a negative U isn't shown. The level (−1/−3) takes more than one electron at once (negative U), and there the charge −2 lies 0.48 eV higher.", "At a charge of +1, it has 4 N at 2.33 Å, where Ca had 4 N at 2.40 Å. At a charge of −1, it has 4 N at 2.12 to 2.35 Å, where Ca had 4 N at 2.40 Å, and lies 0.3 Å off the site. At a charge of −3, it has 4 N at 2.12 to 2.33 Å, where Ca had 4 N at 2.40 Å, and lies 0.5 Å off the site.", "By these energies the crystal can't form from N₂ at 1000 K and 1 bar (−1.03 eV for N), so, of the growths that its competing phases allow, the one that needs the least of that gas is taken, whether or not it is the best. These energies put the crystal 15 meV per atom above its competing phases of other formulas, which is within the functional's error, so it is taken as level with them, which narrows the chemical potentials' range or fixes them.", "The following capture's numbers are only for information, and aren't settled, since one of its two states is never stable. At a charge of 0 the defect can capture a hole from the valence-band top, which frees 3.75 eV. The atoms then move, by 6.4 amu^½ Å in mass-weighted distance, and give 1.71 eV to phonons, so the emission peaks at 2.03 eV. Of that relaxation, 0.25 eV is the correction for the cell's size, mostly for the ions' polarisation beyond it. The motion and its forces are only those within the cell. By the forces that set off that motion, the phonons' mean energy is 52 meV, and so the Huang–Rhys factor is 33. That makes the band 0.70 eV wide at half its height in the cold, and 0.80 eV at 300 K. The two states' parabolas cross 0.60 eV up, which is the classical barrier to capture without light. Any error in HSE06's gap passes into these energies. This capture is at the level (+1/0), 3.75 eV above the valence-band top and 1.26 eV below the conduction-band bottom. That isn't among the levels above, since the state at a charge of 0 misses being stable by 0.01 eV where it comes nearest. In that state the electron traps itself. 28% of its orbital is on one Ge, with 33% in all on two N and 9% on one Ho nearby. The Ge's 4 bonds to N, of 1.88 Å, lengthen by between 0.05 and 0.16 Å. The Ge moves 0.26 Å relative to those neighbours.", "With the Fermi level at the valence-band top, the formation energy is 2.31 eV at a charge of 0. By these runs that charge is never stable.", "With the Fermi level less than 1.43 eV above the valence-band top, or less than 0.14 eV below the conduction-band bottom, its energy is below zero, so it would form until it had pushed the Fermi level back.", "By this method, the last electron at a charge of −3 is bound hardly more deeply, if at all, than one that traps itself in the perfect crystal, which gains 0.82 eV with its self-interaction avoided. So it may belong or pass to the host, and that charge may not be stable. This Ho has its usual valence at a charge of +1, so at −1 and −3 the last electrons may be trapped on the host's atoms beside it. Only the nearest neighbours are listed, so longer bonds may be left out. HSE06 often makes so wide a gap too narrow, by a few tenths of an eV or, in the widest, by over 2 eV, so levels may lie further from one edge or both than is given, and one just inside the true gap may be missed. The edges' error also passes into the formation energies of charged states, and of those with a shallow or localised carrier.", "The remaining notes are on the crystal's structure and ground state.", "The crystal lies 16 meV per atom above another structure of this formula, one from our own calculations in space group Pc."]}, "run_times": {"this_property": ["Our DFT code, r²SCAN single point (8 atoms, 108 k-points): 5 s on 4 vCPUs (AMD EPYC).", "Our DFT code, HSE06 single point with band energies (8 atoms, 4×4×4 k-mesh, bands at 2 k-points): 15 s on 16 vCPUs (AMD EPYC).", "Our DFT code, r²SCAN single point with band energies (8 atoms, 6×6×6 k-mesh, bands at 4 k-points): 7 s on 4 vCPUs (AMD EPYC).", "Our DFT code, r²SCAN DFPT Γ-point phonons, permittivity and Born charges with their ground state (8 atoms, 108 k-points, further k-points of its own for the field's response): 13 s on 16 vCPUs (AMD EPYC).", "pydefect, finite-size charge corrections, 23 runs: 2 to 3 s each on 4 vCPUs, summing to 47 s.", "Its runs, timed or not, include those on the perfect crystal, and any on an element, but not those behind its hull of competing phases."]}}